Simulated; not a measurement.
{"formula": "Y4GaAl", "space_group": "C2/c", "property": "electric field gradients and quadrupole couplings", "method": {"name": "r²SCAN", "program": "dft", "known_error": "These runs use the DFT code's usual PAW data, as the ground state did."}, "notes": ["The gradients are for atoms at rest. Vzz is the tensor's principal value of largest size. A coupling is the size of eQVzz/h, for the isotope's tabulated quadrupole moment Q (Stone, IAEA, INDC(NDS)-0833, 2021). A site's number counts its element's sites in the structure's order.", "The gradients are those of the magnetic state, whose order, uneven filling of the orbitals or slight distortion can give a site a gradient or an asymmetry that the structure's symmetry forbids. Where it makes a site's atoms differ, the largest is given. An NQR line leaves out the hyperfine field of that order, which would split it."], "caution": "Some of these results are doubtful; see the notes after them.", "structure": {"cell": {"a": 9.034, "b": 13.627, "c": 6.112, "beta": 116.6}, "sites": [["Y", "8f", 0.1227, 0.181, 0.0834], ["Y", "8f", 0.2016, 0.4293, 0.3034], ["Ga", "4e", 0, 0.0018, 0.25], ["Al", "4e", 0, 0.628, 0.25]], "relaxed_in": "r²SCAN", "starting_structure": "a calculated one from the Alexandria database"}, "values": {"sites": {"Y1": {"Vzz_1e21_V_per_m2": -4.29, "asymmetry": 0.51}, "Y2": {"Vzz_1e21_V_per_m2": -6.1, "asymmetry": 0.36}, "Ga": {"Vzz_1e21_V_per_m2": 9.04, "asymmetry": 0.1, "isotope": "69Ga", "quadrupole_coupling_size_MHz": 37.4, "highest_NQR_line_MHz": 18.7}, "Al": {"Vzz_1e21_V_per_m2": 2.78, "asymmetry": 0.58, "Vzz_axis": "at 59° to its shortest bond (to Y)", "isotope": "27Al", "quadrupole_coupling_size_MHz": 9.87, "highest_NQR_line_MHz": 2.8}}}, "ground_state": {"method": "r²SCAN", "program": "dft", "energy_above_hull_meV_per_atom": 85, "magnetic_order": "ferromagnetic", "kind_of_order_is_decided_in_this_method": false}, "notes_on_the_results": {"notes": ["By Löwdin's projections in the DFT code, Al's p orbital along the axis of Vzz holds 0.85 electrons, and the two across it 0.95 each on average. These counts move charge from anions to cations, so they compare only between sites with like neighbours, and to about 0.03 electron. In our tests an imbalance of under 0.2 electron followed the gradient poorly.", "At Y1, Y2 and Ga, a coarser mesh of k-points may change the gradient by up to a quarter, or by 0.04 × 10²¹ V/m² where it is small.", "The remaining notes are on the crystal's structure and ground state.", "The magnetic order is undecided, since the lowest states are too close to rank with confidence. DFT often gives a metal weak moments that the real one lacks, so this one's may not be real."]}, "run_times": {"this_property": ["r²SCAN single point with electric field gradients (12 atoms, 576 k-points, spin-polarised): 4.9 min on 16 vCPUs (Intel Xeon).", "r²SCAN single point with electric field gradients on a coarser k-mesh as a check (12 atoms, 288 k-points, spin-polarised): 2.6 min on 16 vCPUs (Intel Xeon).", "r²SCAN single point, 2 runs (12 atoms, 288 k-points, spin-polarised): 72 s to 1.9 min each on 16 vCPUs.", "Together these used 2.8 vCPU-hours."]}}